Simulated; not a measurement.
{"formula": "Cu2U3O8(CO3)2(OH)2·4H2O", "space_group": "P-1", "property": "effective masses", "method": {"name": "r²SCAN+rVV10 without spin–orbit coupling or phonons, as the bare bands' conductivity masses, averaged over each edge's carriers at 300 K", "program": "The DFT code and BoltzTraP2 26.3.1"}, "notes": ["A carrier's mass is the harmonic mean over directions.", "The distance to the next band is the least at one k-point, among the states within 0.1 eV of the edge.", "A density-of-states mass is that of one band with both spins which would hold as many carriers.", "The moments are held in their order, which a real crystal may have lost at 300 K. Another order, even of nearly the same energy, can halve or double a heavy mass.", "Values are capped at 50 mₑ. A heavier mass is only rough, and the interpolation's noise can make it far too light.", "In reality an actinide's 5f bands are much changed by spin–orbit coupling and by correlation, which are left out, so the figures for any edge that is made of them are only a rough guide.", "Coordinates of k are in the reciprocal axes of the conventional cell.", "The remaining notes are on the crystal's structure and ground state.", "Without a U, the gap in r²SCAN+rVV10 of a compound with moments on an open d shell can be several times too narrow.", "With spin–orbit coupling a gap in r²SCAN+rVV10 is usually too narrow, so it needn't be nearer the real one than the gap without.", "r²SCAN+rVV10 can choose the wrong magnetic order, or give one to a crystal that really has none."], "caution": "Some of these results are doubtful; see the notes after them.", "structure": {"cell": {"a": 6.905, "b": 7.724, "c": 7.709, "alpha": 89.93, "beta": 91.81, "gamma": 94.54}, "sites": [["Cu", "2i", 0.2641, 0.4967, 0.4939], ["U", "1a", 0, 0, 0], ["U", "2i", 0.4819, 0.862, 0.8035], ["H", "2i", 0.1658, 0.6684, 0.2211], ["H", "2i", 0.1841, 0.3199, 0.7728], ["H", "2i", 0.3247, 0.4871, 0.8218], ["H", "2i", 0.3672, 0.6013, 0.1848], ["H", "2i", 0.5279, 0.2417, 0.5401], ["C", "2i", 0.03, 0.2295, 0.3184], ["O", "2i", 0.0039, 0.8052, 0.1378], ["O", "2i", 0.0383, 0.3337, 0.4454], ["O", "2i", 0.1332, 0.8416, 0.7422], ["O", "2i", 0.1798, 0.1858, 0.239], ["O", "2i", 0.2503, 0.575, 0.25], ["O", "2i", 0.2885, 0.4014, 0.7302], ["O", "2i", 0.3153, 0.0126, 0.9913], ["O", "2i", 0.4583, 0.68, 0.5597], ["O", "2i", 0.4435, 0.6648, 0.9324], ["O", "2i", 0.5166, 0.0544, 0.6732]], "relaxed_in": "r²SCAN+rVV10", "starting_structure": "a measured one from the Crystallography Open Database"}, "values": {"electron_mass_mₑ": 27, "electron_masses_by_direction_mₑ": {"at 5° from [111]": 12, "at 15° from [10−1]": 50, "at 15° from [01−1]": "over 50"}, "electron_mass_within_layers_mₑ": 19, "electron_density_of_states_mass_mₑ": 15, "effective_density_of_conduction_states_at_300_K_per_cm3": 1.4e+21, "conduction_bottom_at": "Γ", "distance_to_the_next_conduction_band_of_its_spin_eV": 0.0, "distance_to_the_conduction_bottom_of_the_other_spin_eV": 0.05, "hole_mass_mₑ": 10, "hole_masses_by_direction_mₑ": {"at 2° from [1−1−1]": 4.9, "at 28° from [111]": 12, "at 2° from [01−1]": "over 50"}, "hole_mass_within_layers_mₑ": 6.9, "hole_density_of_states_mass_mₑ": 6.4, "effective_density_of_valence_states_at_300_K_per_cm3": 4.1e+20, "valence_top_at": "zone-boundary point k = (0.5, 0, 0)", "distance_to_the_next_valence_band_of_its_spin_eV": 0.04, "distance_to_the_valence_top_of_the_other_spin_eV": 0.19}, "ground_state": {"method": "r²SCAN+rVV10", "program": "dft", "energy_above_hull_meV_per_atom": 4, "magnetic_order": "ferromagnetic", "kind_of_order_is_decided_in_this_method": false}, "notes_on_the_results": {"notes": ["Electrons, whose edge lies at Γ: 11.8 mₑ at 5° from [111], 49.6 at 15° from [10−1] and 140 at 15° from [01−1], with a harmonic mean of 26.7. Within the layers the mass runs from 11.8 mₑ at 4° from [111] to 52 at 21° from [1−1−1], with a harmonic mean of 19.3, or 19.1 with the heavier counted as 50. Their density-of-states mass, that of one band with both spins which would hold as many carriers as all their valleys do, is 14.6 mₑ. At the edge's own wavevector, the next band of its spin lies 0.04 eV higher. Among the states within 0.1 eV of the edge, that vertical distance falls to zero. The other spin's edge lies about 0.05 eV higher.", "Holes, whose edge lies at the zone-boundary point k = (0.5, 0, 0): 4.93 mₑ at 2° from [1−1−1], 11.5 at 28° from [111] and 840 at 2° from [01−1], with a harmonic mean of 10.3. Within the layers the mass runs from 4.93 mₑ at 2° from [1−1−1] to 11.5 at 28° from [111], with a harmonic mean of 6.91. Their density-of-states mass, that of one band with both spins which would hold as many carriers as all their valleys do, is 6.42 mₑ. At the edge's own wavevector, the next band of its spin lies 0.37 eV lower. Among the states within 0.1 eV of the edge, that vertical distance falls to about 0.04 eV. The other spin's edge lies about 0.19 eV lower.", "HSE06 puts the conduction bottom at zone-boundary point k = (0, 0.5, 0), so the electrons' masses may differ from these.", "HSE06 puts the valence top in the other spin, so the holes' masses may differ from these.", "The gap of these bands, 1.67 eV, is well under HSE06's, 3.88, but HSE06 can overstate the gaps of such compounds, so either may be the nearer.", "A check of the slopes at some points suggests that the interpolation makes the electrons about 9% too heavy.", "The remaining notes are on the crystal's structure and ground state.", "The magnetic order is undecided, since the lowest states are too close to rank with confidence.", "The gap depends on the order: in r²SCAN+rVV10 and on the same k-points, another state, with opposed spins and no net moment, has a gap that is 0.08 eV wider."], "on_the_method": {"known_error": "We have no test on magnets or on bands as narrow as its electrons' and holes', whose masses depend strongly on the functional, and whose real carriers often hop as small polarons."}}, "run_times": {"this_property": ["r²SCAN+rVV10 single point with band energies, 5 runs (37 atoms, 120 k-points, spin-polarised): from 41 s (bands at 20 k-points) to 2.0 min (bands at 320 k-points) on 16 vCPUs (AMD EPYC), summing to 7.2 min.", "BoltzTraP2, band interpolation and Boltzmann transport (37 atoms, 19 bands, 354 irreducible k-points): 12 s on 4 vCPUs (AMD EPYC).", "Together these used 1.9 vCPU-hours."]}}